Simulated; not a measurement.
{"formula": "YMg2In", "space_group": "P4/mmm", "property": "relaxed structure and formation energy", "method": {"name": "r²SCAN", "program": "dft", "known_error": "On alloys and other crystals with few anions or none in our tests, it missed measured formation enthalpies by 0.05 eV per atom and volumes by 1.5% on average. Its competing phases and elements may have used any of our builds. Put on one zero, their energies agreed within 0.13 meV per atom in nine of ten, but about one magnetic run in fifty ended in another state."}, "notes": ["A learned potential took the relaxation's first steps, and DFT finished it. No distortion of lower symmetry was looked for, except any that an order of spins or orbitals brings, so the crystal may be unstable against one.", "The hull is built from a list of measured and predicted phases of these elements, in the same method. Most of those were relaxed by a learned potential and then loosely by DFT, which in a few left the potential's cell as it was.", "In our tests the cohesive energies of 22 transition metals missed by 0.4 eV per atom on average, and a compound carries its elements' errors in proportion.", "The states at the Fermi level are averaged over about 0.1 eV.", "The formation energy is relative to hcp Y (ferromagnetic in r²SCAN, unlike the real metal; the moments lower that metal by about 40 meV per Y atom), hcp Mg and tetragonal In.", "Our list of phases has no other structure of this formula, so none was compared."], "values": {"formation_energy_eV_per_atom": -0.349, "energy_above_hull_meV_per_atom": 44, "cohesive_energy_eV_per_atom": 2.83, "band_gap_eV": 0.0, "states_at_fermi_level_per_eV_per_atom": 0.5, "unenhanced_sommerfeld_coefficient_mJ_per_K2_per_mol_of_atoms": 1.17, "density_g_per_cm3": 4.3, "volume_Å3_per_atom": 24.34, "magnetic_order": "none", "dimensions_of_bonding": 3, "is_polar": false, "nearest_neighbours_Å": {"Mg–Mg": 3.19, "Y–In": 3.19}, "neighbours": {"Y": "4 In at 3.19 Å and 8 Mg at 3.29 Å [cuboctahedron]", "Mg": "4 Mg at 3.19 Å, 4 Y at 3.29 Å and 4 In at 3.29 Å [cuboctahedron]", "In": "4 Y at 3.19 Å and 8 Mg at 3.29 Å [cuboctahedron]"}, "lowest_mixture_of_other_formulas": [{"formula": "YMgIn", "space_group": "P-62m", "share_of_atoms": 0.75, "formation_energy_eV_per_atom": -0.524, "structure_is_from": "the Materials Project"}, {"formula": "Mg", "share_of_atoms": 0.25}], "energy_above_that_mixture_meV_per_atom": 44}, "structure": {"cell": {"a": 4.516, "c": 4.773}, "sites": [["Y", "1a", 0, 0, 0], ["Mg", "2e", 0, 0.5, 0.5], ["In", "1c", 0.5, 0.5, 0]], "relaxed_in": "r²SCAN", "before_relaxation": {"source": "a calculated one from the Alexandria database", "space_group": "Pmmm", "cell": {"a": 4.43, "b": 4.624, "c": 4.792}, "sites": [["Y", "1a", 0, 0, 0], ["Mg", "1d", 0.5, 0, 0.5], ["Mg", "1g", 0, 0.5, 0.5], ["In", "1f", 0.5, 0.5, 0]]}}, "notes_on_the_results": {"notes": ["The crystal's relaxation began in space group Pmmm with 4 atoms in the primitive cell, and ended within 0.03 Å of the higher symmetry of space group P4/mmm.", "The relaxed crystal is itself among the listed phases, one from Alexandria.", "No lower state came from starting with parallel or opposed spins."]}, "run_times": {"relaxation_and_ground_state": ["The learned potential PET-MAD, first guess at the structure, which DFT may not use (4 atoms): 9 s on 4 vCPUs (Intel Xeon).", "r²SCAN single point, 10 runs: from 4 s (4 atoms, 336 k-points, light settings) to 14 s (8 atoms, 168 k-points, spin-polarised, light settings) on 4 vCPUs, summing to 81 s.", "r²SCAN relaxation (4 atoms, 392 k-points, 6 steps): 16 s on 4 vCPUs (AMD EPYC 7R13).", "r²SCAN relaxation (4 atoms, 2,178 k-points, 6 steps): 15 s on 16 vCPUs (Intel Xeon).", "r²SCAN single point with band energies (4 atoms, 432 k-points, bands at 228 k-points): 15 s on 4 vCPUs (AMD EPYC).", "Together these used 12 vCPU-minutes."]}}